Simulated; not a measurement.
{"formula": "RbTlCaI4", "space_group": "I4mm", "property": "relaxed structure and formation energy", "method": {"name": "r²SCAN+rVV10", "program": "our DFT code"}, "notes": ["A learned potential took the relaxation's first steps, and DFT finished it. No distortion of lower symmetry was looked for, except any that an order of spins or orbitals brings, so the crystal may be unstable against one.", "The values with spin–orbit coupling rest on a further run, with no atom moved. All the others leave it out. In our tests on six compounds, our DFT code and VASP differed by 0.01 eV per atom on average in the coupling's effect on the formation energy.", "The hull is built from a list of measured and predicted phases of these elements, in the same method. Most of those were relaxed by a learned potential and then loosely by DFT, which in a few left the potential's cell as it was.", "Without spin–orbit coupling, which lowers free atoms of Tl, Pb, Bi and Po, the cohesive energy is too high.", "A label such as I1 counts that element's sites, in the structure's order.", "The formation energy is relative to bcc Rb, hcp Tl, fcc Ca and solid I₂.", "Our list of phases has no other structure of this formula, so none was compared.", "Without spin–orbit coupling, the gap in r²SCAN+rVV10 of a halide of Tl or Pb is typically about 10% too narrow.", "With spin–orbit coupling a gap in r²SCAN+rVV10 is usually too narrow, so it needn't be nearer the real one than the gap without."], "values": {"formation_energy_eV_per_atom": -1.411, "energy_above_hull_meV_per_atom": 96, "cohesive_energy_eV_per_atom": 3.01, "band_gap_eV": 3.62, "gap_is_direct": false, "least_direct_gap_eV": 3.76, "density_g_per_cm3": 4.33, "volume_Å3_per_atom": 45.9, "magnetic_order": "none", "formation_energy_with_spin_orbit_eV_per_atom": -1.371, "band_gap_with_spin_orbit_eV": 3.08, "least_direct_gap_with_spin_orbit_eV": 3.14, "dimensions_of_bonding": 3, "is_polar": true, "nearest_neighbours_Å": {"Ca–I": 3.0, "Tl–I": 3.32, "Rb–I": 3.48}, "neighbours": {"Rb": "9 I (1 at 3.48, 4 at 3.85 and 4 at 4.31 Å)", "Tl": "5 I (1 at 3.32 and 4 at 3.86 Å) [4 more I at 4.29 Å]", "Ca": "6 I (4 at 3.00, 1 at 3.05 and 1 at 3.12 Å) [CaI₆ octahedron]", "I1": "1 Ca at 3.12 Å, 1 Tl at 3.32 Å and 4 Rb at 4.31 Å", "I2": "1 Ca at 3.05 Å and 1 Rb at 3.48 Å", "I3": "2 Ca at 3.00 Å (178° apart), 2 Rb at 3.85 Å and 2 Tl at 3.86 Å"}, "lowest_mixture_of_other_formulas": [{"formula": "RbCaI3", "space_group": "Pnma", "share_of_atoms": 0.714, "formation_energy_eV_per_atom": -1.82, "structure_is_from": "the Materials Project"}, {"formula": "TlI", "space_group": "Cmcm", "share_of_atoms": 0.286, "formation_energy_eV_per_atom": -0.724, "structure_is_from": "the Materials Project"}], "energy_above_that_mixture_meV_per_atom": 96}, "structure": {"cell": {"a": 6.009, "c": 17.8}, "sites": [["Rb", "2a", 0, 0, 0], ["Tl", "2a", 0, 0, 0.2714], ["Ca", "2a", 0, 0, 0.633], ["I", "2a", 0, 0, 0.4578], ["I", "2a", 0, 0, 0.8045], ["I", "4b", 0, 0.5, 0.1354]], "relaxed_in": "r²SCAN+rVV10", "before_relaxation": {"source": "a calculated one from the Alexandria database", "space_group": "I4mm", "cell": {"a": 6.142, "c": 18.067}, "sites": [["Rb", "2a", 0, 0, 0], ["Tl", "2a", 0, 0, 0.2755], ["Ca", "2a", 0, 0, 0.6351], ["I", "2a", 0, 0, 0.4606], ["I", "2a", 0, 0, 0.8045], ["I", "4b", 0, 0.5, 0.1358]]}}, "notes_on_the_results": {"notes": ["Through its 5 I, Tl shares edges with 4 Ca, and corners with 4 Tl (Tl–I–Tl 102°) and 1 Ca. Through its 6 I, Ca shares edges with 4 Tl, and corners with 1 Tl and 4 Ca (Ca–I–Ca 178°). That count leaves out Rb.", "No moments survive from a start with parallel spins.", "The band gap is indirect, from the zone-boundary point k = (0.5, 0.5, 0) to a point near k = (0.25, 0.25, 1). The least direct gap lies at a point near k = (0.29, 0.21, 1). Here k is in the reciprocal axes of the conventional cell."], "on_the_method": {"known_error": "On compounds with a large volume per atom in our tests, it missed measured formation enthalpies by 0.06 eV per atom and volumes by 1.7% on average. Its competing phases and elements may have used any of our builds. Put on one zero, their energies agreed within 0.13 meV per atom in nine of ten, but about one magnetic run in fifty ended in another state."}}, "run_times": {"relaxation_and_ground_state": ["The learned potential PET-MAD, first guess at the structure, which DFT may not use (7 atoms): 10 s on 4 vCPUs (Intel Xeon).", "Our DFT code, r²SCAN+rVV10 single point, 2 runs (7 atoms, 32 k-points): 6 s and 27 s (spin-polarised) on 4 vCPUs (Intel Xeon).", "Our DFT code, r²SCAN+rVV10 relaxation (7 atoms, 32 k-points, 7 steps): 24 s on 4 vCPUs (Intel Xeon).", "Our DFT code, r²SCAN+rVV10 relaxation (7 atoms, 147 k-points, 2 steps): 9 s on 16 vCPUs (Intel Xeon).", "Our DFT code, r²SCAN+rVV10 single point with band energies, 4 runs (7 atoms, 32 k-points): from 21 s (bands at 22 k-points) to 33 s (bands at 41 k-points) on 4 vCPUs (Intel Xeon), summing to 98 s.", "Our DFT code, r²SCAN+rVV10+SOC single point with band energies, 2 runs (7 atoms, 32 k-points): 14 s (bands at 12 k-points) and 18 s (with a search for the band edges over many further k-points) on 16 vCPUs (Intel Xeon).", "Together these used 22 vCPU-minutes."]}}